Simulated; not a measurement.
{"formula": "V2O2F3", "space_group": "Cc", "property": "altermagnetism and spin splitting", "method": {"name": "r²SCAN+U (U = 1 eV on V)", "program": "dft", "known_error": "Its classing of a given order agreed with a second analysis for all 137 antiferromagnets in our tests, so it is as sure as the calculated order and structure."}, "notes": ["The remaining notes are on the crystal's structure and ground state.", "In our tests on five chlorides and bromides, the gap in r²SCAN with a U was up to 1.5 eV too narrow. We have tested no fluoride, whose gap may be several eV too narrow.", "r²SCAN+U can choose the wrong magnetic order, or give one to a crystal that really has none."], "caution": "The crystal's structure or ground state is in some doubt; see the notes after the results.", "values": {"is_altermagnet": false, "largest_spin_moment_within_a_sphere_μB": 1.39, "best_other_order_less_best_altermagnet_meV_per_magnetic_atom": -33}, "structure": {"cell": {"a": 9.677, "b": 5.036, "c": 7.126, "beta": 110.75}, "sites": [["V", "4a", 0, 0.0128, 0], ["V", "4a", 0.0907, 0.4866, 0.2395], ["O", "4a", 0.0036, 0.1676, 0.2675], ["O", "4a", 0.0794, 0.3133, 0.9754], ["F", "4a", 0.1736, 0.1841, 0.656], ["F", "4a", 0.2947, 0.389, 0.3687], ["F", "4a", 0.4174, 0.1865, 0.0814]], "relaxed_in": "r²SCAN+U (U = 1 eV on V)", "starting_structure": "a calculated one from the Alexandria database"}, "ground_state": {"method": "r²SCAN+U", "program": "dft", "energy_above_hull_meV_per_atom": 40, "magnetic_order": "antiferromagnetic"}, "notes_on_the_results": {"notes": ["In the calculated order, spins are parallel out to 3.57 Å, and opposed in all of the V1–V2 pairs at 3.73 Å and in all at 4.84 Å. An element's sites are numbered as they come in the structure. The real crystal's pattern can be another.", "It isn't an altermagnet, since a translation takes one spin's atoms to the other's, which makes the two spins' bands the same at every k-point. Of the orders that were searched, the best altermagnet lies 33 meV per V higher. That compares the best order of each sort on the structure and k-points of the search's rougher runs, and so leaves out what each gains by relaxing.", "The remaining notes are on the crystal's structure and ground state.", "Another structure of this formula, one built by analogy with a form of Nb₂O₂F₃, in space group C2/c, lies 29 meV per atom below the crystal."]}}